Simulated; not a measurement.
{"formula": "SrRu2IrGa4", "space_group": "R-3m", "property": "plasma frequency and Fermi velocity", "method": {"name": "r²SCAN", "program": "The DFT code and BoltzTraP2 26.3.1", "known_error": "In our tests on 28 metals, its plasma frequencies missed the measured ones by 13% in the median and were mostly too high, most of all in the magnets Fe and FeSn, at 1.7 and 2.6 times the measured."}, "notes": ["BoltzTraP2 interpolated the bands from 438 irreducible k-points. The sums over the Fermi surface are at 300 K, without spin–orbit coupling. The plasma frequency is Drude's, unscreened. All electrons are taken to have one mean free path λ, which isn't calculated. Correlations that make electrons heavier are left out."], "structure": {"cell": {"a": 4.214, "c": 27.794}, "sites": [["Sr", "3a", 0, 0, 0], ["Ru", "6c", 0, 0, 0.2298], ["Ir", "3b", 0, 0, 0.5], ["Ga", "6c", 0, 0, 0.1328], ["Ga", "6c", 0, 0, 0.4087]], "relaxed_in": "r²SCAN", "starting_structure": "a calculated one from the Alexandria database"}, "values": {"plasma_frequency_eV": 4.09, "rms_fermi_velocity_1e5_m_per_s": 4.8, "resistivity_times_mean_free_path_1e-16_ohm_m2": 16.7, "lowest_plasma_frequency_eV": 0.98, "highest_plasma_frequency_eV": 4.96, "resistivity_times_mean_free_path_along_best_axis_1e-16_ohm_m2": 11.4, "resistivity_times_mean_free_path_along_worst_axis_1e-16_ohm_m2": 203}, "ground_state": {"method": "r²SCAN", "program": "dft", "energy_above_hull_meV_per_atom": 109, "magnetic_order": "none"}, "notes_on_the_results": {"notes": ["The plasma frequency is 4.96 eV in the ab plane and 0.98 along c, with a root mean square of 4.09. On their own k-mesh, these sums have 0.50 states per eV and atom at the Fermi level.", "The resistivity times λ is 11.4 × 10⁻¹⁶ Ω m² in the ab plane and 203 along c, with a harmonic mean of 16.7."]}, "run_times": {"this_property": ["r²SCAN single point with band energies (8 atoms, 392 k-points, bands at 66 k-points): 27 s on 4 vCPUs (Intel Xeon).", "r²SCAN single point with band energies, 4 runs (8 atoms, 392 k-points): from 10 s to 14 s (both of those: bands at 320 k-points) on 16 vCPUs, summing to 48 s.", "BoltzTraP2, band interpolation and Boltzmann transport, 3 runs (8 atoms, 6 bands): from 4 s (66 irreducible k-points) to 8 s (438 irreducible k-points) on 4 vCPUs (AMD EPYC), summing to 16 s.", "Together these used 16 vCPU-minutes."]}}